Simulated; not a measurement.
{"formula": "CeScSi", "space_group": "I4/mmm", "property": "plasma frequency and Fermi velocity", "method": {"name": "r²SCAN", "program": "The DFT code and BoltzTraP2 26.3.1", "known_error": "In our tests on 28 metals, its plasma frequencies missed the measured ones by 13% in the median and were mostly too high, most of all in the magnets Fe and FeSn, at 1.7 and 2.6 times the measured."}, "notes": ["BoltzTraP2 interpolated the bands from 335 irreducible k-points. The sums over the Fermi surface are at 300 K, without spin–orbit coupling. The plasma frequency is Drude's, unscreened. All electrons are taken to have one mean free path λ, which isn't calculated. Correlations that make electrons heavier are left out.", "These are the figures of the magnetic order that is given, and can change much with that order.", "Where Ce's 4f states lie at the Fermi level, their correlation can make the real velocity and plasma frequency far lower.", "The remaining notes are on the crystal's structure and ground state.", "r²SCAN leaves the 4f electron of trivalent Ce at the Fermi level, which can make an insulator a metal. A partly filled 4f shell has several states in r²SCAN, and a calculation can end in one that is up to 0.1 eV per atom above the lowest.", "r²SCAN can give a metal moments that are too large, or that the real one lacks, and can choose the wrong order."], "structure": {"cell": {"a": 4.307, "c": 16.01}, "sites": [["Ce", "4e", 0, 0, 0.1777], ["Sc", "4c", 0, 0.5, 0], ["Si", "4e", 0, 0, 0.3798]], "relaxed_in": "r²SCAN", "starting_structure": "a measured one from the Crystallography Open Database"}, "values": {"plasma_frequency_eV": 1.89, "rms_fermi_velocity_1e5_m_per_s": 1.83, "resistivity_times_mean_free_path_1e-16_ohm_m2": 29.6, "lowest_plasma_frequency_eV": 1.32, "highest_plasma_frequency_eV": 2.12, "resistivity_times_mean_free_path_along_best_axis_1e-16_ohm_m2": 24.6, "resistivity_times_mean_free_path_along_worst_axis_1e-16_ohm_m2": 50.4, "spin_polarisation_of_current_percent": 31}, "ground_state": {"method": "r²SCAN", "program": "dft", "energy_above_hull_meV_per_atom": 4, "magnetic_order": "ferromagnetic"}, "notes_on_the_results": {"notes": ["The plasma frequency is 2.12 eV in the ab plane and 1.32 along c, with a root mean square of 1.89.", "The resistivity times λ is 24.6 × 10⁻¹⁶ Ω m² in the ab plane and 50.4 along c, with a harmonic mean of 29.6.", "The mean plasma frequency is 1.53 eV for the majority spin and 1.11 eV for the minority spin, which add in squares. In these sums the two spins have 0.93 and 0.09 states per eV and atom, with root-mean-square velocities of 1.54 and 3.71 × 10⁵ m/s. With one relaxation time, the current's spin polarisation is 31%, in favour of the majority spin."]}, "run_times": {"this_property": ["r²SCAN single point with band energies (6 atoms, 576 k-points, bands at 60 k-points, spin-polarised): 79 s on 4 vCPUs (AMD EPYC).", "r²SCAN single point with band energies, 4 runs (6 atoms, 576 k-points, spin-polarised): from 27 s (bands at 335 k-points) to 39 s (bands at 157 k-points) on 16 vCPUs (AMD EPYC), summing to 2.2 min.", "BoltzTraP2, band interpolation and Boltzmann transport, 3 runs (6 atoms, 12 bands): from 5 s (60 irreducible k-points) to 7 s (335 irreducible k-points) on 4 vCPUs (AMD EPYC), summing to 17 s.", "Together these used 42 vCPU-minutes."]}}